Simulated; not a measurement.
{"formula": "La3MgIn2", "space_group": "P4/mmm", "property": "plasma frequency and Fermi velocity", "method": {"name": "r²SCAN", "program": "The DFT code and BoltzTraP2 26.3.1", "known_error": "In our tests on 28 metals, its plasma frequencies missed the measured ones by 13% in the median and were mostly too high, most of all in the magnets Fe and FeSn, at 1.7 and 2.6 times the measured."}, "notes": ["BoltzTraP2 interpolated the bands from 126 irreducible k-points. The sums over the Fermi surface are at 300 K, without spin–orbit coupling. The plasma frequency is Drude's, unscreened. All electrons are taken to have one mean free path λ, which isn't calculated. Correlations that make electrons heavier are left out.", "These are the figures of the magnetic order that is given, and can change much with that order."], "caution": "The crystal's structure or ground state is in some doubt; see the notes after the results.", "structure": {"cell": {"a": 3.936, "c": 12.13}, "sites": [["La", "1a", 0, 0, 0], ["La", "2g", 0, 0, 0.3312], ["Mg", "1d", 0.5, 0.5, 0.5], ["In", "2h", 0.5, 0.5, 0.1712]], "relaxed_in": "r²SCAN", "starting_structure": "a calculated one from the Alexandria database"}, "values": {"plasma_frequency_eV": 2.63, "rms_fermi_velocity_1e5_m_per_s": 3.45, "resistivity_times_mean_free_path_1e-16_ohm_m2": 29.2, "lowest_plasma_frequency_eV": 2.48, "highest_plasma_frequency_eV": 2.7, "resistivity_times_mean_free_path_along_best_axis_1e-16_ohm_m2": 28.4, "resistivity_times_mean_free_path_along_worst_axis_1e-16_ohm_m2": 30.8, "spin_polarisation_of_current_percent": -6}, "ground_state": {"method": "r²SCAN", "program": "dft", "energy_above_hull_meV_per_atom": 51, "magnetic_order": "ferromagnetic", "kind_of_order_is_decided_in_this_method": false}, "notes_on_the_results": {"notes": ["The plasma frequency is 2.70 eV in the ab plane and 2.48 along c, with a root mean square of 2.63.", "The resistivity times λ is 28.4 × 10⁻¹⁶ Ω m² in the ab plane and 30.8 along c, with a harmonic mean of 29.2.", "The mean plasma frequency is 1.81 eV for the majority spin and 1.91 eV for the minority spin, which add in squares. In these sums the two spins have 0.32 and 0.38 states per eV and atom, with root-mean-square velocities of 3.51 and 3.41 × 10⁵ m/s. With one relaxation time, the current's spin polarisation is 6%, in favour of the minority spin.", "The remaining notes are on the crystal's structure and ground state.", "Another structure of this formula, one from Alexandria in space group P-3m1, lies 23 meV per atom below the crystal.", "The magnetic order is undecided, since the lowest states are too close to rank with confidence. DFT often gives a metal weak moments that the real one lacks, so this one's may not be real."]}, "run_times": {"this_property": ["r²SCAN single point with band energies, 3 runs (6 atoms, 486 k-points, spin-polarised): from 17 s (bands at 56 k-points) to 28 s (bands at 126 k-points) on 16 vCPUs, summing to 62 s.", "BoltzTraP2, band interpolation and Boltzmann transport, 2 runs (6 atoms): 8 s (15 bands, 56 irreducible k-points) and 8 s (16 bands, 126 irreducible k-points) on 4 vCPUs (AMD EPYC).", "Together these used 18 vCPU-minutes."]}}